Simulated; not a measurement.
{"formula": "Ca3Al2O6", "space_group": "I4/mmm", "property": "point defect", "of": {"defect": "Al on Ca's site", "site": ["Ca", "2a", 0, 0, 0]}, "method": {"name": "HSE06 supercell at one k-point, with the atoms held where r²SCAN left them after a search in PBEsol, and corrected for its size", "program": "VASP 6.6.1, with our DFT code for the band gap and the permittivities, and pydefect 0.10.1 for the correction"}, "notes": ["Charges from +1 to −1 were calculated, in a supercell of 99 atoms whose images lie 11.0 Å apart. There, at one mean-value k-point, away from Γ, VASP relaxed eleven defect structures with PBEsol, and then, with r²SCAN, the best at each charge that the defect held. A relaxation stops, often at its first step in the second functional, once it is predicted to gain under 4 meV more in the first or 8 meV in the second, and that gain is counted. One that runs out of steps may have up to 50 meV left. The size correction (after Kumagai and Oba) uses a static permittivity of 12.1 to 17.3 by axis. Of two sites it is on the one that is lowest at a charge of +1, by 0.47 eV in PBEsol. Its other charges were started only there, and on another site its levels may differ.", "Only the nearest neighbours are listed, so longer bonds may be left out.", "The remaining notes are on the crystal's structure and ground state.", "The gap in r²SCAN is typically 20 to 30% too narrow, by our tests."], "caution": "Some of these results are doubtful; see the notes after them.", "values": {"host_band_gap_eV": 4.21, "stable_charges": [1, 0], "transition_levels": [{"charges": "+1/0", "above_valence_band_eV": 3.77, "below_conduction_band_eV": 0.44}]}, "structure": {"cell": {"a": 3.655, "c": 18.892}, "sites": [["Ca", "2a", 0, 0, 0], ["Ca", "4e", 0, 0, 0.1829], ["Al", "4e", 0, 0, 0.3975], ["O", "4e", 0, 0, 0.3031], ["O", "8g", 0, 0.5, 0.0832]], "relaxed_in": "r²SCAN", "starting_structure": "a calculated one from the Open Quantum Materials Database"}, "ground_state": {"method": "r²SCAN", "program": "our DFT code", "energy_above_hull_meV_per_atom": 42, "magnetic_order": "none"}, "notes_on_the_results": {"notes": ["VASP then ran HSE06 on three of the defect's structures and on the perfect cell, with the atoms held. Those are the states that were stable in r²SCAN or might become so, and the hybrid hasn't tested any other charge. The valence-band top is the perfect cell's highest level, moved by r²SCAN's step from its k-point to the true top, and the gap of 4.2 eV is HSE06's by our DFT code.", "As the Fermi level rises through the gap, the defect's charge goes from +1 to 0. (+1/0) lies 3.77 eV above the valence-band top and 0.44 eV below the conduction-band bottom. No negative state was found to be stable in the gap (though the crossing (0/−1) lies only 0.19 eV inside the conduction band).", "Counting from the valence-band top, the study from r²SCAN's energies, in the same gap, has (+1/0) at 3.70 eV.", "At a charge of +1, it has 5 O at 1.87 to 2.60 Å, where Ca had 8 O at 2.41 Å (of which 3 O are now 2.63 Å away). At a charge of 0, with one unpaired electron, it has 6 O at 1.86 to 2.61 Å, where Ca had 8 O at 2.41 Å (of which 2 O are now 2.63 Å away).", "Not every starting structure settled in the search for a distortion that traps an electron at a charge of +1, so a lower state at a charge of 0 may have been missed.", "HSE06 often makes so wide a gap too narrow, by a few tenths of an eV or, in the widest, by over 2 eV, so levels may lie further from one edge or both than is given, and one just inside the true gap may be missed."], "on_the_method": {"known_error": "This sort of defect wasn't checked systematically, but donors' levels deeper than 0.1 eV were 0.3 eV from measured ones on average, and anion vacancies' 0.5 eV."}}, "run_times": {"this_property": ["Our DFT code, r²SCAN single point (11 atoms, 100 k-points): 6 s on 4 vCPUs (Intel Xeon Platinum 8488C).", "Our DFT code, HSE06 single point with band energies (11 atoms, 49 k-points, bands at 1 k-point): 10 s on 16 vCPUs (AMD EPYC).", "Our DFT code, r²SCAN single point with band energies (11 atoms, 144 k-points, bands at 4 k-points): 5 s on 4 vCPUs (Intel Xeon 6975P-C).", "Our DFT code, r²SCAN DFPT Γ-point phonons, permittivity and Born charges with their ground state (11 atoms, 100 k-points, further k-points of its own for the field's response): 15 s on 16 vCPUs (AMD EPYC).", "pydefect, finite-size charge corrections, 13 runs: 2 to 3 s each on 4 vCPUs, summing to 28 s.", "Its runs, timed or not, include those on the perfect crystal, and the semilocal search for the defect's structures."]}}